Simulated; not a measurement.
{"formula": "Rb4PuO5", "space_group": "I4/m", "property": "refractive index and optical absorption", "method": {"name": "r²SCAN by independent particles, moved to HSE06's gap, without excitons, local fields, phonons or spin–orbit coupling", "program": "dft", "known_error": "We have no test on magnets, and in our tests on 54 other crystals with direct gaps over 1.2 eV, it missed the refractive index measured below the gap by 3% on average."}, "notes": ["Spin–orbit coupling, which is left out, splits a partly filled f shell, and may change the gap and this spectrum markedly.", "The onsets share the error of HSE06's gap. We have no test on such magnets, and in our tests on four magnetic dioxides of actinides HSE06 missed the measured gap by 0.3 eV on average.", "The remaining notes are on the crystal's structure and ground state.", "A partly filled 5f shell has several states in r²SCAN, and a calculation can end in one that is up to 0.1 eV per atom above the lowest, with another gap and another ranking of the magnetic orders.", "r²SCAN puts the filled 5f levels of plutonium too high and the empty ones too low, so the real gap may be much wider than r²SCAN's, as it was by 1.5 to 2 eV in our tests of three dioxides.", "r²SCAN can choose the wrong magnetic order, or give one to a crystal that really has none."], "caution": "Some of these results are doubtful; see the notes after them.", "values": {"refractive_index_at_long_wavelengths": 1.75, "electronic_permittivity": 3.06, "refractive_index_at_589_nm": 1.81, "refractive_index_at_589_nm_by_polarisation": {"across c": 1.79, "along c": 1.84}, "birefringence_at_long_wavelengths": 0.012, "birefringence_at_589_nm": 0.046, "abbe_number": 10, "onset_of_direct_absorption_at_1_per_μm_eV": 2.87, "onset_above_band_gap_eV": 0.01, "onset_of_direct_absorption_at_10_per_μm_eV": 2.87, "direct_absorption_at_589_nm_per_μm": 0, "efficiency_of_an_ideal_solar_cell_0.5_μm_thick_by_direct_absorption_percent": 2.7}, "structure": {"cell": {"a": 10.264, "c": 4.427}, "sites": [["Rb", "8h", 0.2459, 0.4012, 0], ["Pu", "2a", 0, 0, 0], ["O", "2b", 0, 0, 0.5], ["O", "8h", 0.0761, 0.1815, 0]], "relaxed_in": "r²SCAN", "starting_structure": "a guess, made by putting other elements into another crystal's structure, and relaxing or resizing it with learned potentials"}, "ground_state": {"method": "r²SCAN", "program": "dft", "energy_above_hull_meV_per_atom": 2, "magnetic_order": "ferromagnetic", "kind_of_order_is_decided_in_this_method": false}, "notes_on_the_results": {"notes": ["Every transition is moved up by 1.79 eV, which makes the least direct gap 2.87 eV, as in HSE06. That is also its band gap, to within 0.02 eV. The calculated cell, of 20 atoms, is nearly 2 copies of a smaller one, whose bands it folds together, so the least direct gap here may be an indirect gap of that smaller cell.", "The transition across r²SCAN's least direct gap is weak: its Kane energy 2|p|²/m is 0.08 eV, as a mean over polarisations (0.00 across c and 0.25 along c). Several states lie at each end, and the Kane energy is summed over those at one end. No transition at that point up to 3.0 eV higher has a mean Kane energy of 1 eV. But absorption is strong just above that gap, so the transition across the least direct gap doesn't describe the edge.", "Some polarisation reaches 1 per μm at 2.87 eV, but from 3.02 to 4.08 eV none does, and only at 4.19 eV do they all. By axis, it is first reached at 4.19 eV across c and 2.87 eV along c. In between, the strongest absorption falls back to 0.09 per μm, at 3.10 eV.", "Up to 10 eV, the mean ε₂, smoothed by 0.1 eV, has 6 peaks, of which the lowest in energy and the most prominent are 1.2 at 2.9 eV, 1.6 at 4.3 eV, 3.2 at 6.9 eV and 2.1 at 9.0 eV.", "The mean indices, the absorption, its onsets and the efficiency are from n and k averaged over the three principal polarisations, whose permittivities are the eigenvalues of the complex tensor. The electronic permittivity is the mean of those eigenvalues in the static limit, and so needn't be the mean index squared.", "Sunlight (AM1.5G) offers 2.7 mA/cm² above the band gap of 2.85 eV, of which a film 500 nm thick on a mirror, with no reflection at its front, absorbs 1.2. With only the radiative loss of a perfect absorber with that gap, a film's efficiency would be 2.7%. That is as uncertain as the absorption near the edge.", "The shift exceeds the gap that it corrects, so the strength of the absorption near the edge is uncertain. Where that absorption is strong, the index is uncertain too, even at long wavelengths. In a magnet one shift for all transitions is crude, and those within an ion's own shell, which colour many such crystals, are missing. Its magnetic order, with its orbitals, has less symmetry than the given structure, and so adds to any difference between polarisations. Domains, or warmth, would average that part out. With Pu, spin–orbit coupling could lower the edge by anything from almost nothing to about 1.2 eV, and no value from this spectrum is corrected for that. If p, d or f levels of Pu form a band edge, spin–orbit coupling mixes them, which can brighten a weak or forbidden transition, though not one that parity forbids, and can shrink the spread between polarisations. r²SCAN misplaces the f levels of Pu, so the transitions from or to them are unreliable.", "The remaining notes are on the crystal's structure and ground state.", "The ground state's moments on plutonium are the spins alone, without the orbital moments that spin–orbit coupling brings. The real moments on plutonium, and their order, may be quite different, or they may vanish.", "The magnetic order is undecided, since an order that lay near or below parallel spins in rougher runs has no final run on this structure.", "A distortion to a lower symmetry shifts atoms by up to 0.01 Å, which is averaged out in the structure that is given.", "The bands, in both functionals, are those of the cell of 20 atoms that gives the energy. It is made of copies or near copies of a smaller one, of 10 atoms, but a fresh r²SCAN run in that ended 2.4 meV per atom higher, with a gap of 0.67 eV on its own k-mesh. Such a difference can come from another state of the electrons, from a slight distortion that is lost, or from the k-mesh.", "A further r²SCAN start on the same structure and k-points, with the DFT code's light search for a lower state, ended at the same energy. That search tries few states, and is no full test of this one's stability, so there may be a lower one, with other bands.", "The r²SCAN runs with spin–orbit coupling give no gap here, since they weren't set up from these bands."]}, "run_times": {"this_property": ["HSE06 single point with band energies, 2 runs (20 atoms, 18 k-points, bands at 7 k-points, spin-polarised): 30 to 48 min each on 16 vCPUs (Intel Xeon).", "PBEsol+U single point, 2 runs (20 atoms, 8 k-points, spin-polarised): 15 to 65 s each on 16 vCPUs (Intel Xeon).", "PBEsol+U search for the lowest filling of the orbitals (20 atoms, 8 k-points, spin-polarised, light settings): 3.3 min on 16 vCPUs (Intel Xeon).", "r²SCAN single point with independent-particle optics, 2 runs (20 atoms, 96 k-points, spin-polarised): 2.6 min (1 k-point for the optics, 54 empty bands) and 30 min (111 empty bands, k·p interpolation between the k-points) on 16 vCPUs (Intel Xeon).", "Together these used 31 vCPU-hours.", "Of these, the runs added for an absorption spectrum (methods run: r²SCAN) used 8.8 vCPU-hours.", "A calculation may also rest on runs that weren't added for it."]}}